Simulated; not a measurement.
{"material": "amorphous SiO₂/largely crystalline HfO₂ with an oxide layer of 75% La and 25% Sm", "family": "dipole layers between amorphous silica and largely crystalline hafnia", "design": {"dopant": "La", "codopant": "Sm", "share": 25}, "added_cations_1e14_per_cm2": {"La": 5.44, "Sm": 1.81}, "method": "Learned potentials made this structure. NEP89 quenched the two films, and PET-MAD relaxed them, and then, with every mass set to 25 u, melted the middle of the stack at 5000 K, held it at 3200 K for 4.5 ps, cooled it to 1400 K in 9 ps and then to 100 K, and relaxed it. r²SCAN in our DFT code at 500 eV (PAW, Γ point, dipole correction) then relaxed it for up to 12 steps, towards 0.12 eV/Å. Atoms tagged 0 stayed where the potentials put them, and those tagged 2 moved as one body. The undoped stacks' and crystalline oxides' values were calculated beforehand in our DFT code, with the same PAW files. A threshold shift is the vacuum step of a blank, which is the same stack with a layer of HfO₂, less this stack's. The learned potential is poor for open 4f shells, so it melted Y in place of Sm, and only the DFT relaxation tells the two apart. There Sm is trivalent, with its 4f electrons held in the core, so their levels are left out of the gap.", "check_against_measurements": "This method missed its check: for six elements, differences between mean shifts were 0.32 V off, where 0.25 was allowed and predicting no change gives 0.44. That supports a large change's direction, and not its size. The other quantities are unchecked. No measured shift was compared for Sm.", "limits": "There is no silicon channel, gate metal or fixed charge, and the layer was put at the interface by hand. The potentials have no explicit long-range electrostatics. PET-MAD's energies favour large dipoles more than r²SCAN's do, so it probably exaggerates differences between layers. The slab's free faces can set its gap. The melt's height is fixed by an assumed volume for each oxide, which the added thickness mostly repeats.", "note": "This is one small glass. Its step scatters from glass to glass by 0.6 to 1.2 V, depending on the layer, so only the mean of many is a prediction. A state's shares are as our DFT code divides it among the atoms, and another division would give other shares.", "caution": "Some of these results are doubtful; see the notes after them.", "zero_of_the_shifts": "The blank only adds HfO₂ to HfO₂, which should shift nothing, yet its vacuum step lies 0.26 ± 0.05 V from that of the stack with no layer, for an unknown cause. So the zero of these shifts is unsure by about that much, and those from the blank were mostly more negative than the measured ones.", "threshold_shift_of_all_cells_V": {"mean": -0.629, "standard_error": 0.072, "cells": 127, "mean_from_the_stack_with_no_layer": -0.373}, "r2SCAN": {"vacuum_step_hafnia_less_silica_eV": -0.911, "slab_gap_eV": 3.913, "highest_filled_state_shares": {"O": 0.93, "Si": 0.0, "Hf": 0.01, "La": 0.05, "Sm": 0.0}, "lowest_empty_state_shares": {"O": 0.4, "Si": 0.0, "Hf": 0.59, "La": 0.0, "Sm": 0.0}, "threshold_shift_V": 0.114, "largest_force_left_eV_per_angstrom": 0.99, "dopants": {"La": {"effective_coordination_number": 5.01, "oxygen_bond_angstrom": 2.405, "share_of_its_oxygens_on_Si": 0.59, "share_of_its_oxygens_on_Hf": 0.44}, "Sm": {"effective_coordination_number": 5.39, "oxygen_bond_angstrom": 2.335, "share_of_its_oxygens_on_Si": 0.3, "share_of_its_oxygens_on_Hf": 0.6}}, "Si_O_Si_bridges": 40, "oxygens_on_one_Si": 16, "O_O_bonds": 0}, "structure_from_the_learned_potentials": {"cell_angstrom": [10.5, 10.5, 29.0], "elements": "O Si O O Si O O O Si O O O Si Si O O Si O O Si Si Si O O O O O O O Si Si O O Si O Si Si O Si O O O O O O O Si O O Si O Si O Si O Si O O O Si O O O Si O O Si Si O O O O O O Hf O O Hf O Hf O Hf O O Hf O O O O O O Hf O O Hf Hf O O Hf O Hf O O O O O O Hf Hf Hf O Hf O Hf Hf O Hf O O O O Hf O O O Hf Hf O O Hf O O O Hf O O Hf O O O Hf O O O O O O La Sm La O O O Sm La O La La O O O O La O", "tags": "11101001111001111000000001101101110011010000100011111010011010010000101122212222121121212211212111112211211111222112112211221221122212111222122111111111111111111111", "positions_angstrom": [[0.422, 8.824, 12.354], [9.105, 0.908, 17.043], [5.938, 6.103, 8.941], [5.727, 4.44, 7.125], [6.967, 6.945, 13.471], [9.86, 3.636, 5.726], [4.069, 10.345, 7.464], [7.411, 7.887, 10.162], [3.514, 0.746, 12.926], [6.836, 3.787, 9.44], [5.909, 7.503, 12.3], [3.89, 1.062, 5.122], [5.192, 7.603, 5.91], [5.834, 0.948, 10.939], [0.92, 5.871, 13.393], [3.13, 5.994, 9.109], [1.479, 6.048, 9.17], [2.062, 2.992, 5.474], [9.553, 6.292, 5.884], [6.739, 4.906, 8.283], [4.602, 10.347, 5.919], [10.162, 10.208, 6.351], [0.714, 2.523, 7.662], [4.682, 3.587, 5.037], [3.867, 2.398, 7.38], [9.687, 4.193, 14.113], [2.177, 1.268, 12.009], [0.279, 1.008, 5.554], [7.171, 1.853, 11.178], [8.469, 8.61, 9.187], [3.622, 2.554, 5.76], [0.958, 7.28, 10.14], [4.79, 1.45, 12.108], [5.993, 8.281, 10.862], [6.201, 0.14, 6.086], [4.479, 6.776, 8.753], [0.512, 8.704, 10.742], [0.572, 1.582, 10.114], [4.22, 1.172, 8.406], [3.059, 1.251, 9.508], [7.399, 4.626, 5.149], [4.439, 8.884, 5.212], [8.222, 4.952, 7.596], [5.248, 6.187, 5.115], [5.52, 1.224, 9.351], [1.017, 6.368, 7.591], [5.783, 4.693, 5.533], [9.318, 7.638, 8.219], [0.969, 4.715, 9.873], [0.364, 5.075, 14.763], [1.697, 9.71, 10.28], [1.923, 0.765, 10.484], [9.035, 9.963, 17.834], [8.778, 4.847, 6.05], [6.082, 9.88, 11.137], [7.301, 9.563, 6.589], [8.658, 9.953, 5.81], [3.009, 1.267, 14.375], [6.98, 3.624, 15.768], [10.303, 7.266, 6.975], [8.75, 3.839, 11.259], [10.142, 0.188, 7.906], [4.367, 7.405, 7.28], [7.97, 2.931, 10.195], [7.586, 9.566, 8.192], [0.325, 8.695, 6.321], [10.347, 1.604, 8.673], [0.586, 2.57, 6.046], [8.888, 2.203, 9.066], [6.732, 8.081, 6.187], [9.588, 9.258, 10.165], [4.712, 7.956, 9.908], [8.818, 9.42, 21.948], [5.318, 6.697, 22.148], [1.819, 8.171, 23.533], [5.309, 9.567, 18.857], [3.56, 1.775, 23.957], [0.065, 0.335, 22.427], [5.312, 4.168, 21.951], [0.065, 5.584, 22.434], [5.228, 1.348, 17.687], [5.32, 8.17, 23.538], [3.817, 5.783, 20.264], [2.036, 1.26, 18.704], [7.066, 0.333, 22.434], [1.474, 9.43, 17.671], [7.064, 1.773, 23.962], [4.079, 2.747, 20.035], [0.068, 9.466, 23.9], [1.816, 6.696, 22.145], [1.532, 6.635, 17.636], [8.716, 6.514, 19.287], [1.815, 1.447, 22.141], [0.02, 2.755, 20.225], [8.812, 2.92, 23.538], [1.963, 2.769, 19.975], [3.528, 0.206, 20.403], [5.216, 4.206, 17.718], [8.729, 3.345, 19.882], [1.468, 4.18, 15.487], [1.813, 2.919, 23.534], [7.072, 9.466, 23.91], [10.335, 8.051, 19.364], [9.563, 8.973, 15.263], [3.568, 7.027, 23.957], [7.185, 0.315, 20.316], [6.981, 5.445, 20.319], [5.261, 4.368, 19.73], [6.772, 2.576, 17.375], [1.794, 9.825, 19.608], [0.065, 1.772, 23.958], [3.566, 5.584, 22.432], [8.817, 6.697, 22.146], [5.288, 0.971, 19.694], [1.739, 6.395, 19.576], [8.815, 1.45, 22.145], [0.059, 8.096, 16.91], [0.038, 0.049, 20.35], [3.57, 9.469, 23.909], [0.07, 7.024, 23.962], [8.654, 7.291, 17.476], [8.8, 9.581, 19.843], [5.324, 9.418, 21.952], [5.316, 1.446, 22.148], [5.605, 7.004, 18.046], [8.819, 8.171, 23.535], [7.065, 5.582, 22.436], [10.451, 5.684, 20.319], [1.496, 8.409, 15.057], [3.565, 0.333, 22.431], [7.056, 4.215, 23.912], [1.822, 9.418, 21.948], [2.093, 4.419, 18.917], [5.312, 2.921, 23.537], [8.623, 4.658, 18.476], [10.424, 1.154, 16.199], [5.161, 7.832, 19.724], [8.807, 4.17, 21.954], [7.07, 7.023, 23.963], [1.813, 4.168, 21.951], [10.299, 7.651, 13.897], [0.058, 4.215, 23.908], [3.561, 4.218, 23.909], [7.647, 0.95, 16.235], [6.662, 2.775, 19.561], [4.151, 5.932, 15.537], [6.438, 7.637, 14.887], [0.389, 0.424, 14.06], [2.835, 4.963, 16.863], [7.802, 3.174, 13.58], [9.754, 1.828, 12.963], [2.976, 8.091, 19.716], [8.487, 7.31, 13.122], [6.175, 5.655, 16.11], [6.622, 9.127, 16.752], [6.746, 5.373, 13.764], [3.015, 0.454, 16.614], [3.686, 7.932, 14.366], [7.443, 8.055, 19.892], [4.489, 9.42, 15.947], [3.617, 9.673, 12.84], [10.27, 6.36, 15.584], [0.43, 3.772, 11.874], [8.684, 2.032, 18.182]]}, "structure_after_r2SCAN": {"cell_angstrom": [10.5, 10.5, 29.0], "elements": "O Si O O Si O O O Si O O O Si Si O O Si O O Si Si Si O O O O O O O Si Si O O Si O Si Si O Si O O O O O O O Si O O Si O Si O Si O Si O O O Si O O O Si O O Si Si O O O O O O Hf O O Hf O Hf O Hf O O Hf O O O O O O Hf O O Hf Hf O O Hf O Hf O O O O O O Hf Hf Hf O Hf O Hf Hf O Hf O O O O Hf O O O Hf Hf O O Hf O O O Hf O O Hf O O O Hf O O O O O O La Sm La O O O Sm La O La La O O O O La O", "tags": "11101001111001111000000001101101110011010000100011111010011010010000101122212222121121212211212111112211211111222112112211221221122212111222122111111111111111111111", "positions_angstrom": [[0.588, 8.8, 12.292], [9.68, 0.632, 17.001], [5.922, 6.083, 8.94], [5.727, 4.44, 7.125], [7.267, 6.85, 13.337], [9.86, 3.636, 5.726], [4.069, 10.345, 7.464], [7.433, 7.806, 10.089], [3.596, 0.514, 12.824], [6.845, 3.78, 9.433], [6.093, 7.403, 12.25], [3.89, 1.062, 5.122], [5.192, 7.603, 5.91], [5.897, 0.886, 10.891], [1.112, 5.741, 13.25], [3.132, 5.997, 9.104], [1.483, 5.997, 9.143], [2.062, 2.992, 5.474], [9.553, 6.292, 5.884], [6.739, 4.906, 8.283], [4.602, 10.347, 5.919], [10.162, 10.208, 6.351], [0.714, 2.523, 7.662], [4.682, 3.587, 5.037], [3.867, 2.398, 7.38], [9.966, 3.993, 14.04], [2.222, 1.013, 11.945], [0.279, 1.008, 5.554], [7.218, 1.819, 11.122], [8.475, 8.603, 9.178], [3.622, 2.554, 5.76], [0.911, 7.172, 10.148], [4.83, 1.33, 12.05], [6.057, 8.226, 10.837], [6.201, 0.14, 6.086], [4.479, 6.776, 8.753], [0.532, 8.635, 10.679], [0.582, 1.519, 10.104], [4.22, 1.172, 8.406], [3.054, 1.244, 9.491], [7.399, 4.626, 5.149], [4.439, 8.884, 5.212], [8.222, 4.952, 7.596], [5.248, 6.187, 5.115], [5.534, 1.198, 9.325], [1.017, 6.368, 7.591], [5.783, 4.693, 5.533], [9.318, 7.638, 8.219], [1.022, 4.611, 9.761], [0.645, 4.905, 14.63], [1.677, 9.615, 10.065], [1.921, 0.646, 10.4], [9.429, 9.662, 17.726], [8.778, 4.847, 6.05], [6.215, 9.83, 11.074], [7.301, 9.563, 6.589], [8.658, 9.953, 5.81], [3.087, 1.004, 14.272], [7.354, 3.427, 15.588], [10.303, 7.266, 6.975], [8.835, 3.802, 11.189], [10.142, 0.188, 7.906], [4.367, 7.405, 7.28], [7.999, 2.925, 10.154], [7.586, 9.566, 8.192], [0.325, 8.695, 6.321], [10.347, 1.604, 8.673], [0.586, 2.57, 6.046], [8.882, 2.195, 9.004], [6.732, 8.081, 6.187], [9.586, 9.221, 10.19], [4.73, 7.93, 9.934], [9.235, 8.885, 21.825], [5.735, 6.162, 22.024], [2.236, 7.636, 23.41], [5.748, 9.086, 18.609], [3.977, 1.241, 23.834], [0.482, -0.2, 22.304], [5.728, 3.633, 21.827], [0.482, 5.049, 22.311], [6.054, 0.908, 17.516], [5.738, 7.636, 23.414], [4.006, 5.116, 20.235], [2.494, 0.778, 18.669], [7.483, -0.202, 22.311], [1.804, 8.944, 17.69], [7.481, 1.238, 23.839], [4.54, 2.332, 19.766], [0.485, 8.932, 23.777], [2.233, 6.162, 22.022], [1.886, 6.223, 17.528], [8.746, 6.133, 18.95], [2.232, 0.912, 22.018], [0.44, 2.293, 20.126], [9.229, 2.385, 23.415], [2.391, 2.35, 19.885], [4.076, -0.31, 20.278], [5.64, 3.699, 17.541], [9.224, 3.16, 19.725], [1.863, 4.057, 15.197], [2.23, 2.384, 23.411], [7.488, 8.932, 23.787], [10.348, 7.471, 18.971], [9.834, 8.744, 15.211], [3.985, 6.492, 23.834], [7.585, -0.144, 20.187], [7.615, 4.83, 20.266], [5.724, 4.094, 19.52], [7.385, 2.429, 17.259], [2.305, 9.386, 19.575], [0.482, 1.237, 23.835], [3.983, 5.049, 22.309], [9.234, 6.163, 22.023], [5.784, 0.652, 19.481], [2.049, 5.805, 19.41], [9.232, 0.915, 22.022], [0.355, 7.799, 16.824], [0.465, -0.573, 20.229], [3.987, 8.934, 23.785], [0.486, 6.49, 23.838], [8.44, 6.999, 17.176], [9.157, 9.11, 19.72], [5.74, 8.883, 21.829], [5.733, 0.911, 22.025], [5.97, 6.018, 18.637], [9.236, 7.636, 23.412], [7.482, 5.048, 22.312], [10.646, 5.083, 20.048], [1.792, 8.226, 14.991], [3.982, -0.202, 22.308], [7.473, 3.68, 23.788], [2.239, 8.883, 21.824], [2.356, 3.913, 18.701], [5.729, 2.386, 23.413], [8.624, 4.243, 18.023], [11.1, 0.763, 16.263], [5.498, 7.579, 19.789], [9.224, 3.635, 21.83], [7.487, 6.488, 23.839], [2.23, 3.633, 21.828], [10.588, 7.516, 13.796], [0.475, 3.68, 23.784], [3.978, 3.683, 23.785], [8.389, 0.846, 15.973], [7.158, 2.422, 19.472], [4.65, 5.933, 15.666], [6.792, 7.573, 14.731], [0.497, 0.323, 13.934], [3.354, 4.539, 16.69], [7.976, 3.031, 13.465], [9.878, 1.71, 12.82], [3.33, 7.56, 19.642], [8.781, 7.224, 12.945], [6.815, 5.538, 16.17], [7.013, 9.222, 16.435], [7.084, 5.28, 13.647], [3.069, 0.018, 16.452], [4.079, 7.699, 14.25], [7.735, 7.614, 19.922], [4.796, 9.262, 15.723], [3.805, 9.46, 12.681], [10.536, 6.151, 15.501], [0.55, 3.679, 11.777], [9.267, 1.756, 18.106]]}, "notes_on_the_results": {"known_limit": "Where our DFT code holds a lanthanide's 4f shell in the core, it uses pslibrary's PAW files with an added f projector. That projector was set by agreement with VASP, so a repeat in VASP isn't wholly independent. "}, "run_times": ["melt and quench of 2 cells with the learned potential PET-MAD, 64 runs (164 atoms): 2,258 to 6,462 s each on 4 vCPUs (AMD EPYC, Intel Xeon).", "r²SCAN relaxation in our DFT code, 128 runs (164 atoms): 135 to 974 s each on 16 vCPUs (AMD EPYC, Intel Xeon).", "HSE06 single point in our DFT code, 4 runs (164 atoms): 419 to 680 s each on 16 vCPUs (AMD EPYC, Intel Xeon)."]}